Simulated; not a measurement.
{"formula": "CsDyZnTe3", "space_group": "Cmcm", "property": "an insulator's quasiparticle gap, as photoemission measures it", "method": {"name": "G₀W₀, starting from the crystal as relaxed in r²SCAN+rVV10", "program": "dft", "settings": {"start": "HSE06"}, "as_run": ["G₀W₀ from HSE06, by the DFT code, on the structure that r²SCAN+rVV10 relaxed in the DFT code, with the screening's full dependence on frequency and without spin–orbit coupling or phonons."], "by_quantity": ["band gap, least direct gap: G₀W₀ from HSE06"], "in_general": "One step of many-body perturbation theory corrects a starting functional's band edges for screened exchange and correlation. Excitons, phonons and spin–orbit coupling, which usually lower absorption edges, are left out. Started from r²SCAN it averaged 0.1 eV above 24 simple solids' measured gaps, and started from HSE06 0.3, scattering by 0.2. From r²SCAN, shallow filled d levels left gaps too narrow, by 1.4 eV in CuCl and 0.5 in ZnO, probably partly because our basis is incomplete. The DFT code calculates the quasiparticle levels. Our own scripts extrapolate them in plane waves and k-points, interpolate the corrections onto the crystal's denser bands, and for heavy atoms may estimate spin–orbit coupling from its effect in r²SCAN.", "caveats": ["Our PAW files hold the 4f electrons of Dy in the core, as those of a trivalent ion, so its 4f moments and levels are left out unless a method treats that shell by name."]}, "notes": ["G₀W₀ from HSE06, by the DFT code, on the structure that r²SCAN+rVV10 relaxed in the DFT code, with the screening's full dependence on frequency and without spin–orbit coupling or phonons.", "The 4f electrons of Dy are held in the core, so this is the gap between the other bands, and any 4f level inside it is missed. There is no harder PAW file with that core, so every run has the usual one for Dy. Spin–orbit coupling on Te can narrow the gap by tenths of an eV or more where its p or d states form a band edge, above all a degenerate one, and any change that the coupling has been found to make in this crystal's gap by another method is a guide to how much."], "structure": {"cell": {"a": 4.376, "b": 16.74, "c": 11.604}, "sites": [["Cs", "4c", 0, 0.2556, 0.25], ["Dy", "4a", 0, 0, 0], ["Zn", "4c", 0, 0.5402, 0.25], ["Te", "4c", 0, 0.9419, 0.25], ["Te", "8f", 0, 0.377, 0.557]], "relaxed_in": "r²SCAN+rVV10", "starting_structure": "a measured one from the Crystallography Open Database"}, "values": {"band_gap_by_G₀W₀_from_HSE06_in_eV": 2.82, "least_direct_gap_by_G₀W₀_from_HSE06_in_eV": 2.83, "excess_of_the_least_direct_gap_over_the_band_gap_by_G₀W₀_from_HSE06_in_eV": 0.01}, "notes_on_the_results": {"notes": ["Band gap by G₀W₀: 2.82 eV, indirect, from Γ to the zone-boundary point k = (0, 1, 0). The least direct gap is 2.83 eV, at Γ. Other k-points, in another valley or along a flat band, lie so near an edge in energy that whether the gap is direct is too close to tell. Taken at face value, the conduction band is 0.01 eV higher at Γ than at the zone-boundary point k = (0, 1, 0). In r²SCAN+rVV10 the conduction-band bottom is at Γ, where G₀W₀'s band is too near its own bottom to tell which is lower. Here k is in the reciprocal axes of the conventional cell.", "In HSE06, G₀W₀'s two edge states lie 2.08 eV apart. With bare exact exchange in place of HSE06's exchange and correlation they would lie 7.3 eV apart, so screening takes back 4.5 eV. The quasiparticles' weights Z are 0.80 at the top and 0.81 at the bottom.", "Convergence: 12 k-points, with the screening and the empty bands cut off at 100 eV, give an unconverged 2.62 eV. Extrapolating the mesh, from 6 and 12 points, changes that by +0.03 eV. Extrapolating the basis, by runs with harder PAW files and cutoffs of up to 260 eV on a coarser mesh, from r²SCAN, and by a remainder that is fitted to higher cutoffs in small cells, changes it by +0.18 eV. The numerical error is about ±0.06 eV, mostly from the basis."], "on_the_method": {"caveats": ["The numerical error is about ±0.06 eV, mostly from the basis."], "uncertainty_of_the_calculation": {"band gap": "0.06 eV"}}}, "run_times": {"this_calculation": ["G₀W₀@HSE06 quasiparticle energies with their ground state (12 atoms, 6 k-points, 1,045 bands, 100 eV screening cutoff): 3.1 min on 4 vCPUs (Intel Xeon).", "G₀W₀@HSE06 quasiparticle energies with their ground state (12 atoms, 12 k-points, 1,045 bands, 100 eV screening cutoff): 59 s on 16 vCPUs (AMD EPYC).", "G₀W₀@r²SCAN quasiparticle energies with their ground state, 2 runs (12 atoms, 4 k-points): 46 s (1,045 bands, 100 eV screening cutoff) and 2.1 min (1,126 bands, 105 eV screening cutoff) on 4 vCPUs (Intel Xeon).", "G₀W₀@r²SCAN quasiparticle energies with their ground state (12 atoms, 4 k-points, 2,133 bands, 165 eV screening cutoff): 2.2 min on 16 vCPUs (Intel Xeon).", "G₀W₀@r²SCAN quasiparticle energies with their ground state (12 atoms, 4 k-points, 4,134 bands, 260 eV screening cutoff): 3.4 min on 60 vCPUs (AMD EPYC).", "r²SCAN+rVV10 single point with band energies (12 atoms, 24 k-points, bands at 4 k-points): 17 s on 4 vCPUs (Intel Xeon).", "Together these used 4.7 vCPU-hours."]}}